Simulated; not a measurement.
{"case": "O as an interstitial at the interface of Si₀.₅Ge₀.₅ on Si(111)", "method": "The results below are calculated by density functional theory, and not measured. Each follows the name of its functional. The learned potential PET-MAD relaxed 279 starting structures. From its lowest, the roomiest holes and displacements of the best, r²SCAN in our DFT code (PAW, 500 eV, Gaussian smearing of 0.1 eV) relaxed 24 to 0.02 eV/Å on a shifted 3×3 k-mesh, and gave the listed sites' values on 9×9. The cell keeps the clean superlattice's size. HSE06, also in our DFT code, ran on the whole cell at r²SCAN's structures. Its value is its difference from r²SCAN on 3×3, added to r²SCAN's. Taking that on 2×2 instead moves the energies and shifts that are given by up to 0.01 eV. Band edges are the bulk crystal's in the same functional, placed in the cell by the potential at its atoms. For the lower density, only each region's lowest site, and any undistorted rival of a distorted one, were relaxed again by r²SCAN in a wider cell, with spin where they had it and values on 4×4. The meshes leave a change of under about 0.03 eV between the densities unresolved. A site has spin only where a moment is given. Nothing has spin–orbit coupling.", "check_against_measurements": "Eight partition energies, of B, P and As between Si or Ge and SiGe and of Be and Zn at junctions on GaAs and InP, were compared with values worked out from measured concentrations, after scaling to the measured alloy where that differed. r²SCAN had the preferred side right in all eight and missed them by 0.05 eV (root mean square), and HSE06 by 0.07 eV, against 0.12 eV for guessing no preference. Arsenic was tested only against Ge, and the values on Si are means over two ordered alloys, of which that with 25% Ge gave P no preference. No measurement tested the segregation energies to the interface itself, the shifts, the offsets, any interstitial, any other dopant or host, or any other sort of junction.", "numerical_checks": "In 13 cases at such junctions, r²SCAN single points in VASP came within 0.02 eV of our DFT code's for one segregation energy each and any shift, and a finer k-mesh moved those by up to 0.02 eV. A longer search found no lower site for that energy. In eight more, with Li, Na, Cu, Br, Tl, Pb, Sc and Cd, r²SCAN in VASP came within 0.03 eV.", "limits": "This is one ordered interface at 0 K, with one dopant atom in each cell. It has no steps, dislocations, vacancies, clusters or second phases, which can dominate a real sample, and nothing tests whether so much of the dopant would dissolve.", "interface": "Calculated figures here are r²SCAN's, unless another method is named. The cell is a coherent (111) superlattice of 28 Å of Si and 29 Å of Si₀.₅Ge₀.₅, in the diamond structure, at r²SCAN's lattice constant of Si (a = 5.444 Å). The Si₀.₅Ge₀.₅ is compressed by 1.9% in the plane. The Si₀.₅Ge₀.₅ is an ordered stand-in for the random alloy, in which every atom has two Ge and two Si neighbours. The interfaces lie between bilayers. The atoms and the period were relaxed in r²SCAN from the ideal lattice's sites. No intermixed or stepped interface was tried, and there are no dislocations.", "definitions": "The segregation energy is that of the cell with O on the lowest site found at the interface, less that with it on the lowest found in one side's interior, both as an interstitial. It is negative where the dopant prefers the interface, which reaches from about 3.1 Å under the boundary to 3.2 Å over it. The boundary is the height at which Si, below, meets Si₀.₅Ge₀.₅. The energies in sites count from that lowest site at the interface. Every cell is neutral and has one dopant, so in an interior too the dopants form a sheet. Its carriers can pass to the other side, 1 to 2 nm away, so that reference isn't a bulk crystal's at a set Fermi level. The shift is the rise that the dopant gives to the bands of Si₀.₅Ge₀.₅ against those of Si, from the electrostatic potential at each side's deep atoms, followed along its slope to the boundary. Only one of the cell's two interfaces is doped. An offset is the edge of Si₀.₅Ge₀.₅ less that of Si. O was also tried in place of Ge or Si, with DFT only where the potential put that near the lowest. Sites that replace different atoms are compared at the chemical potentials that the crystals Si and SiGe set.", "warnings": ["The alloy is one ordered arrangement. In r²SCAN two such alloys on Si departed from a steady trend with Ge by about 0.1 eV in the conduction offset and 0.06 eV in donors' energies, so smaller values needn't have a random alloy's sign."], "dopant_density_in_1e14_per_cm2": 1.95, "segregation_energy_eV": {"from the interior of Si": {"r2SCAN": -0.29, "HSE06": -0.3}, "from the interior of Si₀.₅Ge₀.₅": {"r2SCAN": 0.02, "HSE06": 0.02}}, "band_offset_shift_eV": {"r2SCAN": -0.02, "HSE06": -0.02}, "lowest_site_at_the_interface": {"relaxed_in": "r2SCAN", "place": "the interface", "sort": "as an interstitial", "height_over_the_boundary_A": 3.2, "neighbours": "2 Si at 1.62 Å"}, "partition_energy_eV": {"inside Si₀.₅Ge₀.₅ less inside Si": {"r2SCAN": -0.31, "HSE06": -0.32}}, "band_offsets_eV": {"r2SCAN": {"clean": {"valence": 0.41, "conduction": 0.07}, "doped": {"valence": 0.39, "conduction": 0.05}}, "HSE06": {"clean": {"valence": 0.45, "conduction": 0.04}, "doped": {"valence": 0.43, "conduction": 0.02}}}, "at_a_lower_density_in_r2SCAN": {"dopant_density_in_1e14_per_cm2": 0.65, "segregation_energy_eV": {"from the interior of Si": -0.3, "from the interior of Si₀.₅Ge₀.₅": 0.03}, "band_offset_shift_eV": -0.01, "neighbours_at_the_interface": "2 Si at 1.61 Å"}, "sites": [{"relaxed_in": "r2SCAN", "place": "the interior of Si", "sort": "as an interstitial", "height_over_the_boundary_A": -12.6, "neighbours": "2 Si at 1.61 Å", "counts_as_the_interface": false, "energy_eV": {"r2SCAN": 0.29, "HSE06": 0.3}}, {"relaxed_in": "r2SCAN", "place": "the interface", "sort": "as an interstitial", "height_over_the_boundary_A": -3.2, "neighbours": "2 Si at 1.62 Å", "counts_as_the_interface": true, "energy_eV": {"r2SCAN": 0.26}, "band_offset_shift_eV": {"r2SCAN": -0.02}}, {"relaxed_in": "r2SCAN", "place": "the interface", "sort": "as an interstitial", "height_over_the_boundary_A": 0.0, "neighbours": "2 Si at 1.62 Å", "counts_as_the_interface": true, "energy_eV": {"r2SCAN": 0.12, "HSE06": 0.13}, "band_offset_shift_eV": {"r2SCAN": -0.01, "HSE06": 0.0}}, {"relaxed_in": "r2SCAN", "place": "the interface", "sort": "as an interstitial", "height_over_the_boundary_A": 0.0, "neighbours": "2 Si at 1.62 Å", "counts_as_the_interface": true, "energy_eV": {"r2SCAN": 0.17}, "band_offset_shift_eV": {"r2SCAN": -0.01}}, {"relaxed_in": "r2SCAN", "place": "the interface", "sort": "as an interstitial", "height_over_the_boundary_A": 3.2, "neighbours": "2 Si at 1.62 Å", "counts_as_the_interface": true, "energy_eV": {"r2SCAN": 0.0, "HSE06": 0.0}, "band_offset_shift_eV": {"r2SCAN": -0.02, "HSE06": -0.02}}, {"relaxed_in": "r2SCAN", "place": "the interior of Si₀.₅Ge₀.₅", "sort": "as an interstitial", "height_over_the_boundary_A": 16.1, "neighbours": "2 Si at 1.62 Å", "counts_as_the_interface": false, "energy_eV": {"r2SCAN": -0.02, "HSE06": -0.02}}], "change_in_an_electrons_potential_energy": {"about": "In r²SCAN, with the dopant on that lowest site: the median over the other atoms in slices of 4 Å, against the deep atoms of Si.", "height_over_the_boundary_A": [-27, -22, -17, -14, -10, -6, -2, 2, 6, 10, 15, 18, 22, 26], "eV": [-0.01, 0.0, 0.0, 0.0, 0.0, 0.01, -0.01, -0.05, -0.03, -0.03, -0.02, -0.02, -0.02, -0.01]}, "structures": {"about": "Cartesian positions in Å, both relaxed in r²SCAN. The doped one has the lowest site at the interface, and began from PET-MAD's relaxed structure. Atoms count from 1.", "cell": [[7.6995, 0.0, 0.0], [-3.8497, 6.668, 0.0], [0.0, 0.0, 57.3353]], "boundary_z": 27.82, "clean": ["Si 3.849 0.006 0.681", "Si -1.934 3.334 0.719", "Si 1.935 3.334 0.684", "Si 0.000 -0.005 0.722", "Si 0.005 2.226 1.476", "Si -1.918 5.559 1.490", "Si 1.918 5.554 1.479", "Si 3.846 2.219 1.494", "Si 0.002 2.225 3.837", "Si -1.921 5.558 3.847", "Si 1.920 5.555 3.838", "Si 3.847 2.220 3.849", "Si 1.923 1.111 4.634", "Si 5.777 1.110 4.624", "Si 3.849 4.446 4.624", "Si 0.001 4.444 4.634", "Si 1.923 1.111 6.990", "Si 5.776 1.111 6.983", "Si 3.849 4.446 6.983", "Si 0.000 4.444 6.989", "Si 3.850 0.000 7.771", "Si -1.926 3.333 7.771", "Si 1.926 3.334 7.774", "Si -0.001 -0.001 7.773", "Si 3.849 0.000 10.129", "Si -1.926 3.333 10.129", "Si 1.925 3.334 10.131", "Si -0.001 -0.001 10.130", "Si -0.001 2.222 10.915", "Si -1.925 5.556 10.915", "Si 1.924 5.556 10.916", "Si 3.849 2.222 10.916", "Si -0.001 2.222 13.273", "Si -1.926 5.556 13.273", "Si 1.924 5.556 13.273", "Si 3.849 2.222 13.273", "Si 1.924 1.111 14.059", "Si 5.774 1.111 14.059", "Si 3.849 4.445 14.059", "Si -0.001 4.445 14.059", "Si 1.924 1.111 16.417", "Si 5.773 1.111 16.415", "Si 3.848 4.445 16.417", "Si -0.001 4.445 16.416", "Si 3.849 -0.001 17.203", "Si -1.925 3.333 17.201", "Si 1.923 3.334 17.203", "Si -0.002 0.000 17.202", "Si 3.849 -0.001 19.561", "Si -1.926 3.333 19.558", "Si 1.922 3.334 19.561", "Si -0.003 0.000 19.558", "Si -0.002 2.221 20.348", "Si -1.928 5.556 20.342", "Si 1.925 5.556 20.349", "Si 3.849 2.223 20.343", "Si -0.003 2.221 22.707", "Si -1.929 5.556 22.698", "Si 1.925 5.557 22.708", "Si 3.849 2.224 22.698", "Si 1.928 1.109 23.485", "Si 5.769 1.112 23.493", "Si 3.851 4.442 23.494", "Si -0.004 4.447 23.483", "Si 1.929 1.109 25.842", "Si 5.766 1.114 25.853", "Si 3.852 4.442 25.856", "Si -0.006 4.449 25.838", "Si 3.848 -0.005 26.650", "Si -1.917 3.334 26.647", "Si 1.914 3.334 26.613", "Si -0.001 0.005 26.610", "Si 3.831 -0.016 29.013", "Si -1.897 3.345 29.009", "Ge 1.891 3.325 29.007", "Ge 0.019 0.018 29.002", "Si -0.025 2.229 29.863", "Si -1.913 5.544 29.814", "Ge 1.910 5.573 29.867", "Ge 3.872 2.216 29.812", "Si -0.023 2.210 32.226", "Ge -1.953 5.546 32.211", "Si 1.948 5.569 32.261", "Ge 3.871 2.238 32.247", "Ge 1.904 1.124 33.081", "Si 5.791 1.102 33.052", "Si 3.832 4.455 33.085", "Ge 0.017 4.436 33.043", "Si 1.944 1.122 35.480", "Ge 5.750 1.103 35.447", "Si 3.831 4.435 35.451", "Ge 0.018 4.459 35.477", "Si 3.830 0.011 36.308", "Ge -1.947 3.348 36.316", "Si 1.943 3.324 36.272", "Ge 0.019 -0.010 36.275", "Si 3.829 -0.010 38.675", "Si -1.906 3.345 38.712", "Ge 1.901 3.325 38.669", "Ge 0.019 0.013 38.708", "Si -0.018 2.234 39.535", "Si -1.905 5.547 39.502", "Ge 1.901 5.570 39.541", "Ge 3.868 2.212 39.504", "Si -0.020 2.213 41.903", "Ge -1.947 5.548 41.898", "Si 1.943 5.567 41.938", "Ge 3.868 2.235 41.936", "Ge 1.901 1.125 42.769", "Si 5.795 1.101 42.729", "Si 3.832 4.457 42.762", "Ge 0.018 4.434 42.732", "Si 1.943 1.122 45.165", "Ge 5.753 1.102 45.126", "Si 3.831 4.436 45.129", "Ge 0.019 4.457 45.165", "Si 3.831 0.012 45.989", "Ge -1.949 3.347 45.998", "Si 1.946 3.323 45.955", "Ge 0.019 -0.012 45.961", "Si 3.830 -0.009 48.356", "Si -1.907 3.344 48.395", "Ge 1.905 3.324 48.351", "Ge 0.020 0.011 48.393", "Si -0.016 2.235 49.214", "Si -1.903 5.546 49.187", "Ge 1.900 5.569 49.220", "Ge 3.868 2.210 49.191", "Si -0.018 2.214 51.580", "Ge -1.943 5.547 51.586", "Si 1.942 5.566 51.615", "Ge 3.868 2.233 51.625", "Ge 1.897 1.125 52.456", "Si 5.800 1.098 52.406", "Si 3.830 4.459 52.439", "Ge 0.023 4.431 52.422", "Si 1.938 1.123 54.853", "Ge 5.762 1.098 54.800", "Si 3.825 4.440 54.803", "Ge 0.024 4.452 54.857", "Si 3.834 0.016 55.653", "Ge -1.958 3.345 55.661", "Si 1.955 3.322 55.658", "Ge 0.020 -0.018 55.666"], "doped": ["Si 3.849 0.003 0.687", "Si -1.934 3.331 0.723", "Si 1.935 3.331 0.690", "Si 0.000 -0.008 0.728", "Si 0.005 2.224 1.474", "Si -1.918 5.556 1.489", "Si 1.918 5.552 1.477", "Si 3.847 2.216 1.493", "Si 0.003 2.223 3.829", "Si -1.920 5.555 3.839", "Si 1.921 5.552 3.830", "Si 3.847 2.217 3.841", "Si 1.923 1.109 4.618", "Si 5.777 1.108 4.609", "Si 3.849 4.444 4.608", "Si 0.001 4.441 4.618", "Si 1.924 1.109 6.968", "Si 5.776 1.109 6.961", "Si 3.849 4.444 6.960", "Si 0.001 4.442 6.967", "Si 3.851 -0.002 7.743", "Si -1.926 3.331 7.741", "Si 1.927 3.332 7.744", "Si 0.000 -0.003 7.744", "Si 3.850 -0.001 10.094", "Si -1.926 3.333 10.092", "Si 1.926 3.333 10.094", "Si 0.000 -0.002 10.093", "Si 0.000 2.221 10.869", "Si -1.925 5.555 10.872", "Si 1.926 5.555 10.874", "Si 3.850 2.222 10.874", "Si 0.000 2.222 13.218", "Si -1.925 5.556 13.224", "Si 1.926 5.556 13.225", "Si 3.850 2.223 13.225", "Si 1.924 1.112 14.001", "Si 5.777 1.112 14.001", "Si 3.851 4.445 14.007", "Si 0.001 4.443 13.999", "Si 1.923 1.113 16.351", "Si 5.777 1.113 16.350", "Si 3.850 4.446 16.359", "Si 0.001 4.444 16.349", "Si 3.851 0.000 17.119", "Si -1.922 3.334 17.135", "Si 1.924 3.334 17.136", "Si 0.001 0.002 17.136", "Si 3.850 0.000 19.464", "Si -1.921 3.334 19.487", "Si 1.923 3.335 19.488", "Si 0.000 0.004 19.488", "Si 0.001 2.224 20.281", "Si -1.919 5.561 20.255", "Si 1.920 5.562 20.257", "Si 3.851 2.217 20.249", "Si 0.001 2.225 22.639", "Si -1.917 5.564 22.603", "Si 1.917 5.566 22.607", "Si 3.851 2.214 22.595", "Si 1.936 1.112 23.407", "Si 5.768 1.114 23.410", "Si 3.851 4.442 23.334", "Si 0.000 4.455 23.406", "Si 1.940 1.111 25.766", "Si 5.766 1.115 25.770", "Si 3.849 4.438 25.663", "Si 0.000 4.460 25.763", "Si 3.855 0.001 26.597", "Si -1.948 3.359 26.508", "Si 1.946 3.354 26.497", "Si 0.003 -0.034 26.462", "Si 3.845 -0.004 28.972", "Si -1.949 3.396 28.856", "Ge 1.953 3.372 28.887", "Ge 0.032 -0.033 28.835", "Si -0.026 2.238 29.432", "Si -1.902 5.564 29.778", "Ge 1.927 5.599 29.851", "Ge 3.886 2.223 29.795", "Si -0.024 2.206 32.656", "Ge -1.944 5.558 32.218", "Si 1.965 5.586 32.286", "Ge 3.887 2.249 32.271", "Ge 1.972 1.102 33.220", "Si 5.737 1.075 33.225", "Si 3.845 4.467 33.115", "Ge 0.029 4.501 33.162", "Si 1.983 1.105 35.606", "Ge 5.710 1.081 35.600", "Si 3.837 4.441 35.494", "Ge 0.022 4.493 35.592", "Si 3.824 0.002 36.500", "Ge -1.950 3.355 36.387", "Si 1.954 3.330 36.338", "Ge 0.024 -0.013 36.348", "Si 3.830 -0.015 38.833", "Si -1.907 3.349 38.785", "Ge 1.908 3.327 38.737", "Ge 0.023 0.008 38.782", "Si -0.015 2.235 39.595", "Si -1.916 5.539 39.602", "Ge 1.917 5.561 39.635", "Ge 3.870 2.222 39.593", "Si -0.018 2.213 41.962", "Ge -1.955 5.542 41.987", "Si 1.951 5.562 42.022", "Ge 3.869 2.241 42.017", "Ge 1.900 1.125 42.833", "Si 5.798 1.101 42.792", "Si 3.831 4.454 42.853", "Ge 0.020 4.431 42.798", "Si 1.942 1.121 45.223", "Ge 5.755 1.101 45.184", "Si 3.831 4.433 45.207", "Ge 0.020 4.454 45.224", "Si 3.832 0.011 46.038", "Ge -1.946 3.343 46.056", "Si 1.944 3.319 46.015", "Ge 0.020 -0.011 46.018", "Si 3.829 -0.011 48.400", "Si -1.905 3.341 48.445", "Ge 1.903 3.320 48.403", "Ge 0.020 0.010 48.443", "Si -0.017 2.232 49.260", "Si -1.902 5.544 49.228", "Ge 1.899 5.567 49.260", "Ge 3.869 2.207 49.232", "Si -0.018 2.211 51.617", "Ge -1.943 5.544 51.619", "Si 1.941 5.564 51.647", "Ge 3.869 2.229 51.659", "Ge 1.898 1.122 52.483", "Si 5.800 1.095 52.434", "Si 3.829 4.457 52.464", "Ge 0.023 4.428 52.449", "Si 1.938 1.120 54.872", "Ge 5.762 1.094 54.821", "Si 3.825 4.438 54.821", "Ge 0.024 4.449 54.877", "Si 3.834 0.013 55.667", "Ge -1.958 3.343 55.672", "Si 1.955 3.319 55.670", "Ge 0.020 -0.020 55.678", "O -0.098 2.123 31.042"]}, "run_times": ["r²SCAN relaxation in our DFT code, 25 runs (144 to 145 atoms): 94 to 495 s each on 16 vCPUs (AMD EPYC).", "search of the dopant's sites with the learned potential PET-MAD (144 atoms): 859 s on 16 vCPUs (AMD EPYC).", "r²SCAN single point in our DFT code, 16 runs (144 to 145 atoms): 33 to 139 s each on 16 vCPUs (AMD EPYC).", "r²SCAN single point in our DFT code, 7 runs (144 to 145 atoms): 152 to 310 s each on 32 vCPUs (AMD EPYC).", "HSE06 single point in our DFT code, 5 runs (144 to 145 atoms): 106 to 139 s each on 32 vCPUs (AMD EPYC).", "HSE06 single point in our DFT code, 5 runs (144 to 145 atoms): 98 to 123 s each on 16 vCPUs (AMD EPYC).", "r²SCAN relaxation in our DFT code, 4 runs (432 to 433 atoms): 217 to 426 s each on 32 vCPUs (AMD EPYC).", "r²SCAN single point in our DFT code, 4 runs (432 to 433 atoms): 240 to 1,047 s each on 60 vCPUs (Intel Xeon).", "r²SCAN band edges of a bulk crystal in our DFT code, 4 runs (2 to 8 atoms): 4 to 33 s each on 16 vCPUs (AMD EPYC).", "HSE06 band edges of a bulk crystal in our DFT code, 2 runs (2 to 8 atoms): 6 to 48 s each on 16 vCPUs (AMD EPYC)."]}